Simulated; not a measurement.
{"formula": "KFeAuI5", "space_group": "C2/c", "property": "magnetic ground state among collinear orders", "method": {"name": "r²SCAN+U+rVV10 (U = 2.5 eV on Fe)", "program": "dft", "known_error": "On oxides and halides with a U in our tests, it told rightly whether a magnet has a net moment or is an antiferromagnet in 158 of 184, missed measured ordered moments by 0.3 μB on average, and gave an order to 10 of 11 that really have none. Its competing phases and elements may have used any of our builds. Put on one zero, their energies agreed within 0.13 meV per atom in nine of ten, but about one magnetic run in fifty ended in another state."}, "notes": ["The moments are spins alone, and a site's is that within a sphere whose radius is about 0.4 of its atom's shortest bond.", "A label such as I2 counts that element's sites, in the structure's order.", "The values with spin–orbit coupling rest on a further run, with no atom moved and the spins started along c. All the others leave it out.", "In our tests on five chlorides and bromides, the gap in r²SCAN with a U was up to 1.5 eV too narrow."], "caution": "Some of these results are doubtful; see the notes after them.", "structure": {"cell": {"a": 10.677, "b": 19.016, "c": 7.774, "beta": 125.81}, "sites": [["K", "4e", 0, 0.4142, 0.25], ["Fe", "4e", 0, 0.6609, 0.25], ["Au", "4a", 0, 0, 0], ["I", "4e", 0, 0.0913, 0.25], ["I", "8f", 0.1147, 0.2674, 0.5988], ["I", "8f", 0.2101, 0.4242, 0.0347]], "relaxed_in": "r²SCAN+U+rVV10 (U = 2.5 eV on Fe)", "starting_structure": "a calculated one from the Alexandria database"}, "values": {"magnetic_order": "antiferromagnetic", "kind_of_order_is_decided_in_this_method": true, "net_moment_μB_per_formula_unit": 0.0, "site_moments_μB": {"Fe": [3.79, -3.79], "I2": [0.12, -0.12], "I3": [0.11, -0.11]}, "with_spin_orbit": {"sizes_of_spin_moments_μB": {"Fe": 3.77}}, "without_it_on_the_same_k_points": {"sizes_of_spin_moments_μB": {"Fe": 3.79}}, "list_of_orders": [{"order": "the ground state's order (spins opposed in all of the Fe–Fe pairs at 5.58 Å and all at 7.23 Å)", "energy_meV_per_magnetic_atom": -13.7}, {"order": "spins opposed in none of the Fe–Fe pairs at 5.58 Å and half at 7.23 Å", "energy_meV_per_magnetic_atom": -12.5}, {"order": "spins opposed in half of the Fe–Fe pairs at 5.58 Å and none at 7.23 Å", "energy_meV_per_magnetic_atom": -10.5}, {"order": "spins opposed in half of the Fe–Fe pairs at 5.58 Å and half at 7.23 Å", "energy_meV_per_magnetic_atom": -9.1}, {"order": "parallel spins", "energy_meV_per_magnetic_atom": 0}]}, "ground_state": {"method": "r²SCAN+U+rVV10", "program": "dft", "energy_above_hull_meV_per_atom": 88}, "notes_on_the_results": {"notes": ["By their coarse meshes of k-points, the list's energies can be several meV off.", "Spins are opposed in all of the Fe–Fe pairs at 5.55 Å and in all at 7.25 Å. The spins form alternating (010) layers, 3.4 to 6.1 Å apart.", "This is the lowest state found from 15 collinear starts. The list's distances and energies, per Fe, are from rougher runs with fewer k-points, on the structure relaxed from parallel spins. With the two compared states relaxed and with the full k-points, this state lies 14.2 meV per Fe below parallel spins. The list leaves out further states, from −8.6 up."]}}